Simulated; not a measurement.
{"formula": "Ba2LaAg6", "space_group": "P6/mmm", "property": "electric field gradients and quadrupole couplings", "method": {"name": "r²SCAN", "program": "dft", "known_error": "In our tests on 74 crystals, 83 quadrupole couplings of various elements lay typically 10% from the measured ones, and within 25% four times in five, though small ones can be far off."}, "notes": ["The gradients are for atoms at rest. Vzz is the tensor's principal value of largest size. A coupling is the size of eQVzz/h, for the isotope's tabulated quadrupole moment Q (Stone, IAEA, INDC(NDS)-0833, 2021)."], "caution": "Some of these results are doubtful; see the notes after them.", "values": {"sites": {"Ba": {"Vzz_1e21_V_per_m2": 4.63, "asymmetry": 0.0, "isotope": "137Ba", "quadrupole_coupling_size_MHz": 26.4, "highest_NQR_line_MHz": 13.2}, "La": {"Vzz_1e21_V_per_m2": -3.36, "asymmetry": 0.0, "Vzz_axis": "along c", "isotope": "139La", "quadrupole_coupling_size_MHz": 16.7, "highest_NQR_line_MHz": 3.58}, "Ag": {"Vzz_1e21_V_per_m2": 8.94, "asymmetry": 0.49}}}, "structure": {"cell": {"a": 8.395, "c": 4.099}, "sites": [["Ba", "2c", "1/3", "2/3", 0], ["La", "1a", 0, 0, 0], ["Ag", "6k", 0.3287, 0, 0.5]], "relaxed_in": "r²SCAN", "starting_structure": "a calculated one from the Alexandria database"}, "ground_state": {"method": "r²SCAN", "program": "dft", "energy_above_hull_meV_per_atom": 35, "magnetic_order": "none"}, "notes_on_the_results": {"notes": ["At Ba and Ag, a coarser mesh of k-points may change the gradient by up to a quarter, or by 0.04 × 10²¹ V/m² where it is small."]}, "run_times": {"this_property": ["r²SCAN single point with electric field gradients (9 atoms, 2,000 k-points): 18 s on 16 vCPUs (AMD EPYC).", "r²SCAN single point with electric field gradients (9 atoms, 1,024 k-points): 33 s on 4 vCPUs (AMD EPYC).", "Together these used 7.0 vCPU-minutes."]}}